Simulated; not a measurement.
{"formula": "C4H8AsOPS2", "space_group": "P-1", "property": "relaxed structure and formation energy", "method": {"name": "r²SCAN+rVV10", "program": "dft", "known_error": "On molecular and organic crystals with hydrogen in our tests, none with a Hubbard U, it put 14 formation energies 0.1 eV per atom below their measured enthalpies, and made volumes 5% too small, on average. Its competing phases and elements may have used any of our builds. Put on one zero, their energies agreed within 0.13 meV per atom in nine of ten, but about one magnetic run in fifty ended in another state."}, "notes": ["The hull is built from a list of measured and predicted phases of these elements, in the same method. Most of those were relaxed by a learned potential and then loosely by DFT, which in a few left the potential's cell as it was.", "The formation energy leaves out zero-point energy, which matters with so much hydrogen.", "The cohesive energy is relative to free atoms, and not to free molecules.", "An organic compound can lie far above the hull and still keep, since its bonds change only over high barriers.", "The groups are judged by their atoms' distances, and leave out bonds to metals.", "A label such as C1 counts that element's sites, in the structure's order.", "In a crystal of molecules, the gap in r²SCAN+rVV10 was typically 35 to 45% narrower than by G₀W₀ in our tests."], "values": {"formation_energy_eV_per_atom": -0.281, "energy_above_hull_meV_per_atom": 98, "cohesive_energy_eV_per_atom": 4.11, "band_gap_eV": 3.32, "gap_is_direct": false, "least_direct_gap_eV": 3.41, "density_g_per_cm3": 2.11, "volume_Å3_per_atom": 11.23, "magnetic_order": "none", "covalent_groups_of_non_metals_per_formula_unit": {"C4H8AsOPS2": 1}, "dimensions_of_bonding": 0, "is_polar": false, "nearest_neighbours_Å": {"C–H": 1.09, "P–O": 1.5, "C–S": 1.83, "As–S": 2.25}, "neighbours": {"C1 and C2": "2 H at 1.09 to 1.10 Å (107 to 109° apart), 1 C at 1.52 Å and 1 P at 1.81 to 1.82 Å (C–C–P 113 to 114°)", "C3 and C4": "2 H at 1.09 Å (107 to 109° apart), 1 C at 1.52 Å and 1 S at 1.83 to 1.84 Å (C–C–S 112 to 113°)", "H1, H2, H3, H4, H5, H6, H7 and H8": "1 C at 1.09 to 1.10 Å", "As": "2 S at 2.25 and 2.29 Å and 1 P at 2.36 Å", "P": "1 O at 1.50 Å, 2 C at 1.81 and 1.82 Å and 1 As at 2.36 Å", "O": "1 P at 1.50 Å", "S1 and S2": "1 C at 1.83 to 1.84 Å and 1 As at 2.25 to 2.29 Å (C–S–As 101 to 103°)"}, "lowest_mixture_of_other_formulas": [{"formula": "C4H12P2O3", "space_group": "C2/c", "share_of_atoms": 0.329, "formation_energy_eV_per_atom": -0.635, "structure_is_from": "OQMD"}, {"formula": "CH4", "space_group": "I-43m", "share_of_atoms": 0.328, "formation_energy_eV_per_atom": -0.258, "structure_is_from": "the Materials Project"}, {"formula": "As2P2S7", "space_group": "P2_1/c", "share_of_atoms": 0.129, "formation_energy_eV_per_atom": -0.235, "structure_is_from": "the Materials Project"}, {"formula": "C", "share_of_atoms": 0.103}, {"formula": "As4S4", "space_group": "P2_1/c", "share_of_atoms": 0.071, "formation_energy_eV_per_atom": -0.163, "structure_is_from": "the Materials Project"}, {"formula": "CH5PO3", "space_group": "P2_1/c", "share_of_atoms": 0.039, "formation_energy_eV_per_atom": -1.091, "structure_is_from": "the Materials Project"}], "energy_above_that_mixture_meV_per_atom": 98}, "structure": {"cell": {"a": 6.475, "b": 6.742, "c": 10.326, "alpha": 72.2, "beta": 78.77, "gamma": 63.04}, "sites": [["C", "2i", 0.024, 0.3492, 0.3647], ["C", "2i", 0.1772, 0.2112, 0.8421], ["C", "2i", 0.1843, 0.6707, 0.5453], ["C", "2i", 0.4255, 0.1296, 0.7814], ["H", "2i", 0.0907, 0.4477, 0.3977], ["H", "2i", 0.0755, 0.1581, 0.798], ["H", "2i", 0.1316, 0.7822, 0.4443], ["H", "2i", 0.1662, 0.1787, 0.3685], ["H", "2i", 0.1726, 0.1404, 0.9526], ["H", "2i", 0.317, 0.5047, 0.5311], ["H", "2i", 0.4342, 0.168, 0.6703], ["H", "2i", 0.5203, 0.9443, 0.8213], ["As", "2i", 0.3324, 0.6084, 0.8378], ["P", "2i", 0.0294, 0.5209, 0.8154], ["O", "2i", 0.1907, 0.3947, 0.0971], ["S", "2i", 0.3161, 0.8048, 0.6135], ["S", "2i", 0.407, 0.7516, 0.1667]], "relaxed_in": "r²SCAN+rVV10", "before_relaxation": {"source": "a measured one from the Crystallography Open Database", "space_group": "P-1", "cell": {"a": 6.522, "b": 6.852, "c": 10.539, "alpha": 71.24, "beta": 78.88, "gamma": 63.29}, "sites": [["C", "2i", 0.021, 0.3568, 0.3619], ["C", "2i", 0.1736, 0.2139, 0.8486], ["C", "2i", 0.1856, 0.6663, 0.5505], ["C", "2i", 0.4181, 0.1337, 0.7881], ["H", "2i", 0.0669, 0.4499, 0.3924], ["H", "2i", 0.0876, 0.1617, 0.8122], ["H", "2i", 0.1385, 0.7561, 0.4604], ["H", "2i", 0.1479, 0.2078, 0.3739], ["H", "2i", 0.1758, 0.1463, 0.9448], ["H", "2i", 0.3006, 0.5173, 0.5451], ["H", "2i", 0.4148, 0.1748, 0.6912], ["H", "2i", 0.4937, 0.9697, 0.8192], ["As", "2i", 0.3283, 0.6055, 0.8361], ["P", "2i", 0.0283, 0.5195, 0.816], ["O", "2i", 0.1894, 0.3959, 0.1013], ["S", "2i", 0.3116, 0.8006, 0.6169], ["S", "2i", 0.4142, 0.7448, 0.1679]]}}, "measured": ["Measured at 298 K: a = 6.522 Å, b = 6.852 Å, c = 10.539 Å, α = 71.24°, β = 78.88° and γ = 63.29° (Jurkschat and Schollmeyer, Acta Crystallographica C, 1996; COD 2004395). The relaxed volume is 4.0% smaller. In the measured cell, the relaxed fractional coordinates put every atom but H within 0.09 Å of its measured place, and every H within 0.24 Å. A measured place of H is often rough, above all where it was found with X-rays, which hardly see H and put it too near the atom that it is bonded to."], "notes_on_the_results": {"notes": ["DFT reaches this structure both by itself and after a learned potential has taken the relaxation's first steps. No distortion of lower symmetry was looked for, except any that an order of spins or orbitals brings, so the crystal may be unstable against one.", "The strongest bonds, judged by their lengths, form separate C₄H₈AsPOS₂ groups, and the shortest contact between those is H–O at 2.23 Å. Between atoms other than H it is As–O at 2.82 Å.", "The formation energy is relative to graphite, H₂ molecules, grey As, black P (measured enthalpies usually start from red P or else from white P, which lies higher), O₂ molecules and orthorhombic S₈.", "No other structure of this formula was found to lie lower.", "No moments survive from a start with parallel spins.", "The band gap is indirect, from a point near k = (0.09, 0.13, −0.07) to a point near k = (−0.21, 0.35, 0.14). The least direct gap lies at a point near k = (−0.17, 0.36, 0.02). Here k is in the reciprocal axes of the conventional cell."]}, "run_times": {"relaxation_and_ground_state": ["The learned potential PET-MAD, first guess at the structure, which DFT may not use (34 atoms): 27 s on 4 vCPUs (AMD EPYC).", "r²SCAN+rVV10 single point, 2 runs (34 atoms, 24 k-points, spin-polarised): 9 to 10 s each on 16 vCPUs (AMD EPYC).", "r²SCAN+rVV10 relaxation, 3 runs (34 atoms): from 15 s (18 k-points, 10 steps) to 21 s (24 k-points, 13 steps) on 16 vCPUs (AMD EPYC), summing to 54 s.", "r²SCAN+rVV10 single point with band energies, 3 runs (34 atoms, 24 k-points): from 4 s (bands at 15 k-points) to 20 s (bands at 78 k-points) on 16 vCPUs (AMD EPYC), summing to 36 s.", "Together these used 31 vCPU-minutes."]}}